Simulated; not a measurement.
{"formula": "Ca5Rh12Ga7", "space_group": "R-3m", "property": "relaxed structure and formation energy", "method": {"name": "r²SCAN", "program": "dft", "known_error": "On alloys and other crystals with few anions or none in our tests, it missed measured formation enthalpies by 0.05 eV per atom and volumes by 1.5% on average. Its competing phases and elements may have used any of our builds. Put on one zero, their energies agreed within 0.13 meV per atom in nine of ten, but about one magnetic run in fifty ended in another state."}, "notes": ["A learned potential took the relaxation's first steps, and DFT finished it. No distortion of lower symmetry was looked for, except any that an order of spins or orbitals brings, so the crystal may be unstable against one.", "The hull is built from a list of measured and predicted phases of these elements, in the same method. Most of those were relaxed by a learned potential and then loosely by DFT, which in a few left the potential's cell as it was.", "In our tests the cohesive energies of 22 transition metals missed by 0.4 eV per atom on average, and a compound carries its elements' errors in proportion.", "The states at the Fermi level are averaged over about 0.1 eV.", "A label such as Ca1 counts that element's sites, in the structure's order.", "The formation energy is relative to fcc Ca, fcc Rh and α-Ga.", "Our list of phases has no other structure of this formula, so none was compared."], "structure": {"cell": {"a": 5.57, "c": 46.109}, "sites": [["Ca", "3a", 0, 0, 0], ["Ca", "6c", 0, 0, 0.0768], ["Ca", "6c", 0, 0, 0.151], ["Rh", "18h", 0.1647, 0.8353, 0.2092], ["Rh", "18h", 0.1658, 0.8342, 0.3747], ["Ga", "3b", 0, 0, 0.5], ["Ga", "6c", 0, 0, 0.2505], ["Ga", "6c", 0, 0, 0.3332], ["Ga", "6c", 0, 0, 0.4169]], "relaxed_in": "r²SCAN", "before_relaxation": {"source": "a guess, made by putting other elements into another crystal's structure, and relaxing or resizing it with learned potentials", "space_group": "R-3m", "cell": {"a": 5.569, "c": 46.187}, "sites": [["Ca", "3a", 0, 0, 0], ["Ca", "6c", 0, 0, 0.0774], ["Ca", "6c", 0, 0, 0.1511], ["Rh", "18h", 0.1645, 0.8355, 0.209], ["Rh", "18h", 0.1658, 0.8342, 0.3748], ["Ga", "3b", 0, 0, 0.5], ["Ga", "6c", 0, 0, 0.2506], ["Ga", "6c", 0, 0, 0.3331], ["Ga", "6c", 0, 0, 0.417]]}}, "values": {"formation_energy_eV_per_atom": -0.693, "energy_above_hull_meV_per_atom": 0, "cohesive_energy_eV_per_atom": 4.68, "band_gap_eV": 0.0, "states_at_fermi_level_per_eV_per_atom": 0.55, "unenhanced_sommerfeld_coefficient_mJ_per_K2_per_mol_of_atoms": 1.3, "density_g_per_cm3": 7.74, "volume_Å3_per_atom": 17.2, "magnetic_order": "none", "dimensions_of_bonding": 3, "is_polar": false, "nearest_neighbours_Å": {"Rh–Ga": 2.48, "Ca–Rh": 3.05, "Ca–Ga": 3.22}, "neighbours": {"Ca1 and Ca2": "6 Ga at 3.22 to 3.23 Å, 12 Rh at 3.23 to 3.54 Å and 2 Ca at 3.42 to 3.54 Å", "Ca3": "9 Rh (6 at 3.05 and 3 at 3.12 Å), 3 Ga at 3.30 Å and 4 Ca (1 at 3.42 and 3 at 3.53 Å)", "Rh1": "3 Ga (2 at 2.48 and 1 at 2.55 Å), 4 Rh (2 at 2.75 and 2 at 2.82 Å) and 5 Ca (2 at 3.05, 1 at 3.12 and 2 at 3.54 Å)", "Rh2": "4 Ga (1 at 2.49, 2 at 2.50 and 1 at 2.52 Å), 4 Rh (2 at 2.77 and 2 at 2.80 Å) and 4 Ca (2 at 3.23 and 2 at 3.38 Å)", "Ga1": "6 Rh at 2.55 Å and 6 Ca at 3.30 Å [icosahedron]", "Ga2, Ga3 and Ga4": "6 Rh at 2.48 to 2.52 Å, 3 Ga at 3.22 Å and 3 Ca at 3.22 to 3.23 Å"}, "lowest_mixture_of_other_formulas": [{"formula": "Ca2Rh5Ga3", "space_group": "R-3m", "share_of_atoms": 0.625, "formation_energy_eV_per_atom": -0.695, "structure_is_by_analogy": true}, {"formula": "Ca4Rh9Ga5", "space_group": "R-3m", "share_of_atoms": 0.375, "formation_energy_eV_per_atom": -0.689, "structure_is_by_analogy": true}], "energy_above_that_mixture_meV_per_atom": -1}, "notes_on_the_results": {"notes": ["The relaxed crystal is itself among the listed phases, one built by analogy with a form of Ce₅Rh₁₂Ga₇.", "No lower state came from starting with parallel spins."]}, "run_times": {"relaxation_and_ground_state": ["The learned potential PET-MAD, first guess at the structure, which DFT may not use (24 atoms): 10 s on 4 vCPUs (AMD EPYC).", "r²SCAN single point, 2 runs (24 atoms): 24 s (100 k-points, light settings) and 30 s (25 k-points, spin-polarised) on 4 vCPUs (Intel Xeon).", "r²SCAN single point, 3 runs (24 atoms): from 9 s (100 k-points, spin-polarised, light settings) to 24 s (338 k-points) on 16 vCPUs, summing to 50 s.", "r²SCAN relaxation (24 atoms, 98 k-points, 4 steps): 11 s on 16 vCPUs (AMD EPYC).", "r²SCAN single point with band energies (24 atoms, 98 k-points, bands at 88 k-points): 20 s on 16 vCPUs (AMD EPYC).", "Together these used 26 vCPU-minutes."]}}